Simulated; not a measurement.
{"formula": "MgAg5Al2", "space_group": "I4/mmm", "property": "electric field gradients and quadrupole couplings", "method": {"name": "r²SCAN", "program": "dft", "known_error": "In our tests on 74 crystals, 83 quadrupole couplings of various elements lay typically 10% from the measured ones, and within 25% four times in five, though small ones can be far off."}, "notes": ["The gradients are for atoms at rest. Vzz is the tensor's principal value of largest size. A coupling is the size of eQVzz/h, for the isotope's tabulated quadrupole moment Q (Stone, IAEA, INDC(NDS)-0833, 2021). A site's number counts its element's sites in the structure's order."], "caution": "Some of these results are doubtful; see the notes after them.", "structure": {"cell": {"a": 6.517, "c": 6.311}, "sites": [["Mg", "2a", 0, 0, 0], ["Ag", "2b", 0, 0, 0.5], ["Ag", "8f", 0.25, 0.25, 0.25], ["Al", "4c", 0, 0.5, 0]], "relaxed_in": "r²SCAN", "starting_structure": "a calculated one from the Alexandria database"}, "values": {"sites": {"Mg": {"Vzz_1e21_V_per_m2": -0.5, "asymmetry": 0.0, "isotope": "25Mg", "quadrupole_coupling_size_MHz": 2.38, "highest_NQR_line_MHz": 0.715}, "Ag1": {"Vzz_1e21_V_per_m2": -2.47, "asymmetry": 0.0}, "Ag2": {"Vzz_1e21_V_per_m2": -3.05, "asymmetry": 0.74}, "Al": {"Vzz_1e21_V_per_m2": -0.71, "asymmetry": 0.85, "Vzz_axis": "at right angles to c", "isotope": "27Al", "quadrupole_coupling_size_MHz": 2.52, "highest_NQR_line_MHz": 0.684}}}, "ground_state": {"method": "r²SCAN", "program": "dft", "energy_above_hull_meV_per_atom": 34, "magnetic_order": "none"}, "notes_on_the_results": {"notes": ["At Al, a coarser mesh of k-points changes the gradient by 7%.", "By Löwdin's projections, Al's p orbital along the axis of Vzz holds 1.06 electrons, and the two across it 0.90 each on average. These counts move charge from anions to cations, so they compare only between sites with like neighbours, and to about 0.03 electron. In our tests an imbalance of under 0.2 electron followed the gradient poorly.", "At Mg, Ag1 and Ag2, a coarser mesh of k-points may change the gradient by up to a quarter, or by 0.04 × 10²¹ V/m² where it is small.", "Where the asymmetry is near 1, Vzz's sign and axis say little."]}, "run_times": {"this_property": ["r²SCAN single point with electric field gradients (8 atoms, 2,916 k-points): 11 s on 16 vCPUs (AMD EPYC).", "r²SCAN single point with electric field gradients (8 atoms, 1,372 k-points): 21 s on 4 vCPUs (AMD EPYC).", "r²SCAN single point (8 atoms, 9×9×9 k-mesh): 21 s on 4 vCPUs (AMD EPYC).", "Together these used 5.7 vCPU-minutes."]}}